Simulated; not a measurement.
{"formula": "K2Pb3I8", "space_group": "C2/m", "property": "electric field gradients and quadrupole couplings", "method": {"name": "r²SCAN+rVV10", "program": "dft", "known_error": "In our tests on 74 crystals, 83 quadrupole couplings of various elements lay typically 10% from the measured ones, and within 25% four times in five, though small ones can be far off."}, "notes": ["The gradients are for atoms at rest. Vzz is the tensor's principal value of largest size. A coupling is the size of eQVzz/h, for the isotope's tabulated quadrupole moment Q (Stone, IAEA, INDC(NDS)-0833, 2021). A site's number counts its element's sites in the structure's order.", "Spin–orbit coupling is left out, which can move the gradients at and beside Pb and I. In our tests it moved some heavy elements' by next to nothing, and Bi's in Bi₂Se₃ by over half.", "We haven't compared a gradient at Pb1 and Pb2 with measurement, so the known error doesn't cover it.", "The remaining notes are on the crystal's structure and ground state.", "Without spin–orbit coupling, the gap in r²SCAN+rVV10 of a halide of Tl or Pb is typically about 10% too narrow.", "With spin–orbit coupling a gap in r²SCAN+rVV10 is usually too narrow, so it needn't be nearer the real one than the gap without."], "values": {"sites": {"K": {"Vzz_1e21_V_per_m2": -0.84, "asymmetry": 0.31, "isotope": "39K", "quadrupole_coupling_size_MHz": 1.23, "highest_NQR_line_MHz": 0.623}, "Pb1": {"Vzz_1e21_V_per_m2": 7.18, "asymmetry": 0.05}, "Pb2": {"Vzz_1e21_V_per_m2": 1.37, "asymmetry": 0.38}, "I1": {"Vzz_1e21_V_per_m2": 6.12, "asymmetry": 0.15, "Vzz_axis": "along its bonds to K and Pb", "isotope": "127I", "quadrupole_coupling_size_MHz": 102, "highest_NQR_line_MHz": 30.4}, "I2": {"Vzz_1e21_V_per_m2": -26.7, "asymmetry": 0.15, "Vzz_axis": "at 89° to its shortest bond (to Pb)", "isotope": "127I", "quadrupole_coupling_size_MHz": 444, "highest_NQR_line_MHz": 133}, "I3": {"Vzz_1e21_V_per_m2": -18.6, "asymmetry": 0.12, "Vzz_axis": "towards a neighbouring K", "isotope": "127I", "quadrupole_coupling_size_MHz": 310, "highest_NQR_line_MHz": 92.7}}}, "structure": {"cell": {"a": 17.211, "b": 9.186, "c": 7.991, "beta": 107.46}, "sites": [["K", "4i", 0.2563, 0, 0.8348], ["Pb", "2a", 0, 0, 0], ["Pb", "4h", 0, 0.2587, 0.5], ["I", "4i", 0.1155, 0, 0.4032], ["I", "4i", 0.3818, 0, 0.564], ["I", "8j", 0.1122, 0.2457, 0.9032]], "relaxed_in": "r²SCAN+rVV10", "starting_structure": "a calculated one from the Alexandria database"}, "ground_state": {"method": "r²SCAN+rVV10", "program": "dft", "energy_above_hull_meV_per_atom": 31, "magnetic_order": "none"}, "notes_on_the_results": {"notes": ["By Löwdin's projections, I1's p orbital along the axis of Vzz holds 1.76 electrons, and the two across it 1.80 each on average; I2's p orbital along the axis of Vzz holds 1.94 electrons, and the two across it 1.72 each on average; I3's p orbital along the axis of Vzz holds 1.93 electrons, and the two across it 1.76 each on average. These counts move charge from anions to cations, so they compare only between sites with like neighbours, and to about 0.03 electron. In our tests such counts followed large changes of a gradient, but not always those of about 10%."]}, "run_times": {"this_property": ["r²SCAN+rVV10 single point with electric field gradients (13 atoms, 72 k-points): 9 s on 16 vCPUs (AMD EPYC).", "r²SCAN+rVV10 single point (13 atoms, 72 k-points): 25 s on 16 vCPUs (Intel Xeon).", "Together these used 9.1 vCPU-minutes."]}}